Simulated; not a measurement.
{"material": "amorphous Hf₇₆Zr₁₇Y₇ oxynitride with 47% N", "nominal_atomic_percent": {"Hf": 29.33, "N": 28.86, "O": 32.55, "Y": 2.7, "Zr": 6.56}, "how_its_cells_were_made": "The learned potential PET-MAD-S 1.6 cooled 6 melts of about 99 atoms (starting temperature 4400 to 4500 K) at 96 to 99 K/ps, with its pressure corrected to DFT's, to 45% of their starting temperature, and then to 300 K in a few ps. VASP, in r²SCAN+rVV10 without spin, then relaxed each glass's atoms and volume at 0 K. Springs kept the hot anions from pairing. So fast a quench leaves more disorder than a real glass has, and the composition may really crystallise or unmix.", "cell": "Number 1 of 6. One cell's values scatter about the glass's.", "atoms_in_the_cell": {"Hf": 29, "N": 29, "O": 33, "Y": 3, "Zr": 7}, "structure": {"method": "A learned potential's quench, last relaxed in r²SCAN+rVV10 by our DFT code.", "cubic_cell_side_angstrom": 10.922, "positions_angstrom": {"Hf": [[6.85, 5.72, 6.64], [7.01, 3.89, 4.03], [8.57, 1.37, 6.11], [2.85, 7.42, 1.44], [5.86, 2.69, 7.11], [9.08, 0.04, 1.01], [1.23, 10.29, 0.64], [2.23, 5.59, 6.68], [3.21, 4.95, 3.53], [6.89, 10.53, 4.23], [4.48, 2.08, 4.15], [3.08, 2.02, 0.78], [9.38, 7.42, 0.23], [1.72, 10.1, 6.77], [9.87, 9.81, 8.95], [6.47, 1.06, 9.57], [5.41, 4.57, 1.22], [2.93, 1.75, 8.47], [4.68, 10.63, 6.4], [5.83, 9.22, 1.53], [6.45, 1.53, 1.69], [3.96, 4.67, 9.02], [7.65, 6.76, 2.97], [9.99, 5.25, 8.83], [1.68, 7.27, 9.29], [7.05, 9.18, 7.38], [10.71, 9.9, 3.91], [2.92, 10.09, 3.55], [8.63, 3.97, 0.76]], "N": [[6.04, 9.08, 5.68], [4.63, 2.79, 1.9], [1.67, 5.84, 2.34], [3.3, 9.22, 5.47], [8.92, 2.05, 1.48], [4.1, 8.61, 2.65], [0.57, 6.17, 7.7], [10.73, 0.21, 2.22], [2.6, 3.39, 10.15], [6.77, 0.58, 6.18], [3.3, 10.55, 7.96], [4.82, 0.08, 3.81], [7.25, 4.87, 2.11], [3.22, 6.42, 8.19], [4.4, 5.95, 2.25], [0.07, 6.37, 10.39], [7.72, 3.59, 5.94], [5.34, 0.19, 0.36], [7.43, 10.56, 2.07], [5.44, 4.62, 7.49], [10.87, 7.92, 4.78], [4.1, 1.76, 6.17], [4.9, 2.24, 8.87], [0.6, 8.87, 8.04], [5.84, 10.24, 8.59], [2.34, 8.77, 10.68], [1.21, 0.01, 4.82], [8.89, 5.94, 7.15], [6.77, 1.94, 3.72]], "O": [[10.27, 3.75, 10.29], [1.34, 2.8, 1.52], [5.37, 5.26, 10.31], [10.17, 2.51, 4.74], [9.53, 7.27, 2.29], [9.0, 9.05, 7.11], [10.3, 3.53, 7.56], [2.52, 3.74, 7.32], [3.36, 6.24, 5.03], [2.54, 0.39, 1.9], [7.3, 7.62, 1.04], [7.66, 2.15, 8.22], [8.5, 8.31, 9.51], [1.27, 1.16, 7.42], [8.97, 5.5, 4.16], [0.05, 0.37, 10.12], [2.66, 6.02, 10.77], [6.44, 7.32, 7.76], [2.62, 2.98, 3.97], [2.67, 0.6, 10.27], [8.4, 0.26, 10.0], [5.0, 8.32, 10.82], [9.66, 0.45, 7.53], [8.99, 10.77, 4.67], [6.88, 2.83, 0.15], [8.39, 5.64, 10.29], [10.24, 9.23, 0.22], [10.24, 4.41, 1.97], [6.62, 8.48, 3.37], [1.41, 8.92, 2.42], [0.71, 4.9, 5.04], [6.5, 6.26, 4.72], [5.08, 4.05, 4.39]], "Y": [[6.52, 7.04, 9.9], [9.87, 1.94, 9.09], [1.39, 2.4, 5.67]], "Zr": [[4.07, 9.96, 9.85], [10.61, 2.26, 2.64], [10.91, 6.24, 3.49], [1.16, 4.67, 0.46], [9.65, 4.42, 5.85], [4.78, 7.85, 4.54], [10.3, 7.6, 6.69]]}}, "density": {"method": "The volume that VASP's r²SCAN+rVV10 gave after the learned potential's quench.", "known_error": "It was 4% from the measured density (root mean square) in 45 oxide glasses and dense films.", "g_per_cm3": 8.94}, "thermal_conductivity": {"method": "Calculated by the harmonic theory of Allen and Feldman, in r²SCAN+rVV10 without spin, by our plane-wave PAW DFT code. That relaxed the cell's atoms again at its volume, to 0.003 eV/Å, and found its force constants by perturbation theory, at 500 eV and Γ. They were interpolated to 4×4×4 wavevectors, with the long-ranged forces of the Born charges. A mode's diffusivity sums its couplings to the others by the heat flux, and we gave that sum's delta function a Gaussian's standard deviation of 1.1 meV, which is four spacings of the lower half of the modes. The modes have Bose–Einstein statistics, and the structure is frozen at every temperature. Anharmonicity, the long free paths of sound waves, any electrons' heat and a film's interfaces are left out.", "known_error": "It usually reads low, and it failed its check on films. For about 55 bulk oxide glasses at room temperature, it gave a median 0.8 of the measured value, and 0.65 to 1.1 for eight in ten. About a quarter of those were measured as diffusivities, which we multiplied by our own heat capacities. For 19 oxide and nitride films the median was 0.8 too, but that range was 0.5 to 1.6, and it predicted the changes between one laboratory's films no better than assuming none. In–Zn and In–Ga–Zn oxides read 0.45 to 0.75, and no oxide of Hf or Zr could be checked. Other temperatures are nearly unchecked, and the cold values can be much lower still, as Si₃N₄'s was at 100 K.", "at_300_k_w_per_m_k": 0.813, "along_x_y_and_z_at_300_k_w_per_m_k": [0.774, 0.788, 0.877], "by_temperature_w_per_m_k": {"100 K": 0.423, "150 K": 0.568, "200 K": 0.677, "250 K": 0.756, "300 K": 0.813, "400 K": 0.884, "500 K": 0.923, "600 K": 0.947}}, "dielectric_response": {"method": "Perturbation theory in r²SCAN+rVV10 by our DFT code, on a shifted 2×2×2 mesh, with the ions' part from the harmonic modes at Γ. One soft mode can dominate that part in a cell.", "known_error": "These weren't themselves checked against measurements. In 356 oxide cells both constants were a median 2% above those of a method in VASP, whose static constant erred by about 25% against measured oxides. That one was 1.6 to 1.8 times too high for five of nine films with much La or Zr, and only 0.4 to 0.6 of the four highest measured constants, those of Nb₂O₅, SrTa₂O₆, LaLuO₃ and a bismuth borate.", "electronic_dielectric_constant": 5.97, "static_dielectric_constant": 26.6, "mean_born_charges_e": {"Hf": 4.7, "N": -3.25, "O": -2.72, "Y": 4.2, "Zr": 5.01}}, "run_times": ["r²SCAN+rVV10 relaxation, perturbation theory with a field and Allen–Feldman sums in our DFT code (101 atoms): 923 s on 16 vCPUs (AMD EPYC)."]}